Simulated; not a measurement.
{"formula": "Sc2VCo5B2", "space_group": "P4/mbm", "property": "relaxed structure and formation energy", "method": {"name": "r²SCAN", "program": "dft", "known_error": "On magnetic metals in our tests, it missed measured formation enthalpies by 0.08 eV per atom and volumes by 2% on average. Its competing phases and elements may have used any of our builds. Put on one zero, their energies agreed within 0.13 meV per atom in nine of ten, but about one magnetic run in fifty ended in another state."}, "notes": ["A learned potential took the relaxation's first steps, and DFT finished it. No distortion of lower symmetry was looked for, except any that an order of spins or orbitals brings, so the crystal may be unstable against one.", "The hull is built from a list of measured and predicted phases of these elements, in the same method. Most of those were relaxed by a learned potential and then loosely by DFT, which in a few left the potential's cell as it was.", "In our tests the cohesive energies of 22 transition metals missed by 0.4 eV per atom on average, and a compound carries its elements' errors in proportion.", "The states at the Fermi level are averaged over about 0.1 eV.", "A label such as Co1 counts that element's sites, in the structure's order.", "Our list of phases has no other structure of this formula, so none was compared.", "r²SCAN puts the magnetic metals Cr, Fe and Co too low in energy beside many of their compounds, so one that has been made can seem unstable, most of all where that element is among its competing phases. In our tests, the formation energies of CoSb, Co₂P, Zr₂Co, HfCo₂, FeGe, FeSi and Cr₃Si lay about 0.1 to 0.2 eV per atom above measured ones, but those of Pt's alloys with Cr or Fe (CrPt₃, FePt, FePt₃ and Fe₃Pt) lay about as far below.", "r²SCAN can give a metal moments that are too large, or that the real one lacks, and can choose the wrong order."], "caution": "Some of these results are doubtful; see the notes after them.", "values": {"formation_energy_eV_per_atom": -0.403, "energy_above_hull_meV_per_atom": 45, "cohesive_energy_eV_per_atom": 5.28, "band_gap_eV": 0.0, "states_at_fermi_level_per_eV_per_atom": 0.29, "unenhanced_sommerfeld_coefficient_mJ_per_K2_per_mol_of_atoms": 0.68, "density_g_per_cm3": 6.8, "volume_Å3_per_atom": 11.16, "magnetic_order": "ferrimagnetic", "kind_of_order_is_decided_in_this_method": false, "net_moment_μB_per_formula_unit": 1.72, "dimensions_of_bonding": 3, "is_polar": false, "nearest_neighbours_Å": {"Co–B": 2.07, "V–Co": 2.49, "Sc–B": 2.51}, "neighbours": {"Sc": "3 B (1 at 2.51 and 2 at 2.64 Å), 10 Co (2 at 2.63, 4 at 2.70 and 4 at 2.74 Å), 2 Sc at 2.92 Å and 2 V at 3.22 Å", "V": "8 Co at 2.49 Å, 2 V at 2.92 Å and 4 Sc at 3.22 Å", "Co1": "4 B at 2.08 Å, 4 Co at 2.52 Å and 4 Sc at 2.63 Å", "Co2": "2 B at 2.07 Å (90° apart), 2 V at 2.49 Å, 2 Co at 2.52 and 2.63 Å and 4 Sc (2 at 2.70 and 2 at 2.74 Å)", "B": "6 Co (4 at 2.07 and 2 at 2.08 Å) and 3 Sc (1 at 2.51 and 2 at 2.64 Å)"}, "lowest_mixture_of_other_formulas": [{"formula": "ScCo2", "space_group": "Fd-3m", "share_of_atoms": 0.45, "formation_energy_eV_per_atom": -0.275, "structure_is_from": "the Materials Project"}, {"formula": "ScCo2B2", "space_group": "I4/mmm", "share_of_atoms": 0.25, "formation_energy_eV_per_atom": -0.562, "structure_is_by_analogy": true}, {"formula": "VB", "space_group": "Cmcm", "share_of_atoms": 0.2, "formation_energy_eV_per_atom": -0.917, "structure_is_from": "the Materials Project"}, {"formula": "Co", "share_of_atoms": 0.1}], "energy_above_that_mixture_meV_per_atom": 45}, "structure": {"cell": {"a": 8.743, "c": 2.92}, "sites": [["Sc", "4g", 0.1766, 0.6766, 0], ["V", "2a", 0, 0, 0], ["Co", "2c", 0, 0.5, 0.5], ["Co", "8j", 0.0676, 0.22, 0.5], ["B", "4g", 0.3799, 0.8799, 0]], "relaxed_in": "r²SCAN", "before_relaxation": {"source": "a calculated one from the Alexandria database", "space_group": "P4/mbm", "cell": {"a": 8.649, "c": 3.005}, "sites": [["Sc", "4g", 0.1748, 0.6748, 0], ["V", "2a", 0, 0, 0], ["Co", "2c", 0, 0.5, 0.5], ["Co", "8j", 0.0689, 0.2177, 0.5], ["B", "4g", 0.3796, 0.8796, 0]]}}, "notes_on_the_results": {"notes": ["The formation energy is relative to hcp Sc (ferromagnetic in r²SCAN, unlike the real metal; the moments lower that metal by about 40 meV per Sc atom), bcc V, ferromagnetic fcc Co (lower in r²SCAN than its usual form) and α-rhombohedral B.", "The magnetic order is undecided, since the lowest states are too close to rank with confidence.", "Its electrons could fill whole bands, but these overlap the next by at least 1.04 eV."]}, "run_times": {"relaxation_and_ground_state": ["The learned potential PET-OMat, first guess at the structure, which DFT may not use (20 atoms): 11 s on 4 vCPUs (AMD EPYC).", "r²SCAN single point, 2 runs (20 atoms): 19 s (40 k-points, spin-polarised) and 22 s (224 k-points, light settings) on 4 vCPUs.", "r²SCAN single point, 54 runs (spin-polarised): from 10 s (20 atoms, 224 k-points, light settings) to 1.8 min (20 atoms, 384 k-points) on 16 vCPUs, summing to 31 min.", "r²SCAN relaxation, 7 runs (20 atoms, spin-polarised): from 14 s (162 k-points, 5 steps) to 4.6 min (396 k-points, 6 steps) on 16 vCPUs, summing to 9.6 min.", "r²SCAN single point, 4 runs (40 atoms, 128 k-points, spin-polarised, light settings): 69 s to 3.0 min each on 16 vCPUs, summing to 6.9 min.", "r²SCAN single point (20 atoms, 224 k-points, spin-polarised, light settings): 3.0 min on 32 vCPUs (AMD EPYC).", "r²SCAN single point with band energies (20 atoms, 384 k-points, bands at 125 k-points, spin-polarised): 37 s on 16 vCPUs (Intel Xeon).", "Together these used 14 vCPU-hours."]}}